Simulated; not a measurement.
{"formula": "MnNbO4", "space_group": "C2/m", "property": "surface energy and band edges", "of": {"face": "(0 1 0)", "termination": "MnNbO4, with MnNbO4 at 1.93 Å beneath it as cut"}, "method": {"name": "r²SCAN+U (U = 1.7 eV on Mn) on a slab", "program": "dft", "known_error": "Magnets with a gap are untested, and on ten faces of other crystals ionisation energies were on average 0.8 eV too low in r²SCAN and 0.4 eV off in HSE06, and up to 1.7 and 1.1 too low. No slab in those tests had a U."}, "notes": ["The slab was started in the crystal's magnetic order, and no other was tried at the face.", "The moments are sizes, for each element's outermost atoms, however deep those lie. Each is within a sphere whose radius is about 0.4 of its atom's shortest bond, so a change in that bond at the face changes the value by that alone.", "The cut breaks 5.0 Mn–O (1.97 Å) and 5.0 Nb–O (2.00 Å) bonds per nm², for the two new faces together.", "The slab is bare and stoichiometric. A learned potential (PET-OMat) chose its cut and starting positions, from which r²SCAN+U relaxed it, with its middle held. A reconstruction may have been missed.", "The remaining notes are on the crystal's structure and ground state.", "In our tests on oxides, the gap in r²SCAN with a U missed measured ones by 0.5 eV on average, and was about as often too wide as too narrow.", "r²SCAN+U can choose the wrong magnetic order, or give one to a crystal that really has none."], "caution": "Some of these results are doubtful; see the notes after them.", "structure": {"cell": {"a": 12.058, "b": 3.858, "c": 6.93, "beta": 106.65}, "sites": [["Mn", "4i", 0.2007, 0, 0.3075], ["Nb", "4i", 0.105, 0, 0.7319], ["O", "4i", 0.0584, 0, 0.3711], ["O", "4i", 0.1314, 0, 0.9955], ["O", "4i", 0.266, 0, 0.6647], ["O", "4i", 0.36, 0, 0.2982]], "relaxed_in": "r²SCAN+U (U = 1.7 eV on Mn)", "starting_structure": "a calculated one from the Alexandria database", "slab": {"atoms": 216, "thickness_A": 17.4, "surface_cell": {"a": 12.06, "b": 13.86, "gamma": 106.7}}}, "values": {"surface_energy_J_per_m2": 0.87, "ionisation_energy_eV": 5.83, "electron_affinity_eV": 5.19, "gap_at_face_eV": 0.63, "tensile_surface_stress_averaged_over_directions_N_per_m": 2.9, "outer_atoms_move_out_from_slab_middle_A": {"Mn": 0.13, "Nb": -0.07, "O": {"least": -0.03, "greatest": 0.45}}, "moment_within_spheres_of_topmost_atoms_μB": {"Mn": 3.26}, "their_moment_within_spheres_in_the_crystal_μB": {"Mn": 3.33}}, "ground_state": {"method": "r²SCAN+U", "program": "dft", "energy_above_hull_meV_per_atom": 27, "magnetic_order": "antiferromagnetic"}, "notes_on_the_results": {"notes": ["HSE06 wasn't run on this slab, and so gives no band edges, but it gives the crystal a gap of 2.10 eV.", "In the slab's middle, the orbitals that have a U started from the crystal's own filling. Near its faces they went on from a thinner slab's, which had started from that too. The free atoms were slightly shaken. Some or all of the outer Mn ions ended in another filling than the crystal's. The outer ions' other fillings weren't searched, and one may lie lower.", "The remaining notes are on the crystal's structure and ground state.", "Another structure of this formula, one built by analogy in space group Cmmm, lies 7 meV per atom below the crystal."]}, "run_times": {"this_property": ["The learned potential PET-OMat, first guess at the structure, which DFT may not use (24 atoms): 11 s on 4 vCPUs (AMD EPYC).", "The learned potential PET-OMat, screening and relaxations of candidate slabs, 4 runs: from 10 s (at most 96 atoms) to 7.1 min (at most 96 atoms, 13 faces) on 16 vCPUs, summing to 12 min.", "r²SCAN+U relaxation in a fixed cell, 11 runs (spin-polarised): from 1.7 min (48 atoms, 12 k-points, cell with vacuum, 6 steps) to 8.6 min (72 atoms, 12 k-points, cell with vacuum, 6 steps) on 16 vCPUs, summing to 45 min.", "r²SCAN+U single point, 14 runs (spin-polarised): from 16 s (48 atoms, 10 k-points, cell with vacuum) to 13 min (216 atoms, 9 k-points, cell with vacuum) on 16 vCPUs, summing to 45 min.", "r²SCAN+U single point with band energies, 6 runs (spin-polarised): from 6 s (24 atoms, 36 k-points, bands at 1 k-point) to 31 min (216 atoms, 9 k-points, bands at 14 k-points, cell with vacuum) on 16 vCPUs, summing to 47 min.", "HSE06 single point with band energies (24 atoms, 36 k-points, bands at 3 k-points, spin-polarised): 2.2 min on 16 vCPUs (Intel Xeon).", "HSE06 single point, unfinished, 3 runs (48 atoms, 10 k-points, spin-polarised, cell with vacuum): 6.7 to 10 h each on 16 vCPUs (Intel Xeon), summing to 27 h.", "Together these used 467 vCPU-hours.", "These runs were for 4 cuts of its faces together."]}}